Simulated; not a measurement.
{"formula": "MgZnTe2", "space_group": "I-42d", "property": "point defect", "of": {"defect": "Li on Mg's site"}, "method": {"name": "HSE06 supercell at one k-point, with the atoms held where r²SCAN+rVV10 left them after a search in PBEsol, and corrected for its size", "program": "VASP 6.6.1, with our DFT code for the band gap and the permittivities, and pydefect 0.10.1 for the correction", "known_error": "Only two deep acceptors' levels were checked, which were 0.06 and 0.13 eV deeper than measured."}, "notes": ["Charges from +1 to −1 were calculated, in a supercell of 48 atoms whose images lie 11.7 Å apart. There, at one mean-value k-point, away from Γ, VASP relaxed ten defect structures with PBEsol, and then, with r²SCAN+rVV10, the best at each charge that the defect held. A relaxation stops, often at its first step in the second functional, once it is predicted to gain under 4 meV more in the first or 8 meV in the second, and that gain is counted. One that runs out of steps may have up to 50 meV left. The size correction (after Kumagai and Oba) uses a static permittivity of 8.6 to 8.7 by axis.", "This Li has no valence electron left to give once the defect's charge is −1, so at +1 the further holes are on the host's atoms. Only the nearest neighbours are listed, so longer bonds may be left out.", "The remaining notes are on the crystal's structure and ground state.", "The gap in r²SCAN+rVV10 is typically 20 to 30% too narrow, by our tests.", "With spin–orbit coupling a gap in r²SCAN+rVV10 is usually too narrow, so it needn't be nearer the real one than the gap without."], "caution": "Some of these results are doubtful; see the notes after them.", "values": {"host_band_gap_eV": 2.79, "stable_charges": [1, 0, -1], "transition_levels": [{"charges": "+1/0", "above_valence_band_eV": 0.09, "below_conduction_band_eV": 2.7}, {"charges": "0/-1", "above_valence_band_eV": 0.11, "below_conduction_band_eV": 2.68, "kind": "shallow acceptor"}]}, "structure": {"cell": {"a": 6.289, "c": 12.42}, "sites": [["Mg", "4a", 0, 0, 0], ["Zn", "4b", 0, 0, 0.5], ["Te", "8d", 0.2686, 0.25, 0.125]], "relaxed_in": "r²SCAN+rVV10", "starting_structure": "a calculated one from the Alexandria database"}, "ground_state": {"method": "r²SCAN+rVV10", "program": "our DFT code", "energy_above_hull_meV_per_atom": 16, "magnetic_order": "none"}, "notes_on_the_results": {"notes": ["VASP then ran HSE06 on three of the defect's structures and on the perfect cell, with the atoms held. Those are the states that were stable in r²SCAN or might become so, and the hybrid hasn't tested any other charge. The valence-band top is the perfect cell's highest level, moved by r²SCAN's step from its k-point to the true top, and the gap of 2.8 eV is HSE06's by our DFT code. These values leave out spin–orbit coupling, which narrows the ground state's gap by 0.26 eV.", "As the Fermi level rises through the gap, the defect's charge goes from +1 to 0, then −1. (+1/0) lies 0.09 eV above the valence-band top and 2.70 eV below the conduction-band bottom. (0/−1) is shallow: no deeper state of its hole was found, and a hydrogen-like model with a calculated band mass of 0.59 free-electron masses binds it by roughly 0.11 eV.", "Counting from the valence-band top, the study from r²SCAN+rVV10's energies, in the same gap, has (0/−1) shallow, about 0.11 eV from the valence-band top by a hydrogen-like model.", "At a charge of −1, it has 4 Te at 2.71 Å, where Mg had 4 Te at 2.78 Å. At a charge of +1, it has 4 Te at 2.58 to 2.78 Å, where Mg had 4 Te at 2.78 Å, and lies 0.6 Å off the site, and one Te atom has moved 1.0 Å towards the defect's site, and two Te have formed a bond of 2.87 Å.", "In HSE06 some of the charge is in a band at a charge of 0, so that state is left out.", "These further numbers aren't settled. A state at a charge of 0 isn't counted, since some of the charge is in a band. If it is counted, then by HSE06's own states, at +1, 0 and −1, (0/−1) lies 0.24 eV above the valence-band top. The energy of so spread a hole depends on the cell. At its one k-point, the perfect crystal's highest filled level lies 0.11 eV below the valence-band top, and the hole gains up to 0.09 eV by exchange with itself.", "A shallow level's depth isn't the hybrid's own, since the model takes its mass and permittivity from the study in r²SCAN. The level (+1/0) lies so near the valence-band top that the charge +1 may not be stable. HSE06 often makes so wide a gap too narrow, by a few tenths of an eV or, in the widest, by over 2 eV, so levels may lie further from one edge or both than is given, and one just inside the true gap may be missed."]}, "run_times": {"this_property": ["Our DFT code, r²SCAN single point, 2 runs (8 atoms): 8 s (36 k-points) and 10 s (147 k-points) on 4 vCPUs (AMD EPYC).", "Our DFT code, r²SCAN single point with band energies, 3 runs (8 atoms): from 8 s (36 k-points, bands at 3 k-points) to 14 s (36 k-points, bands at 39 k-points) on 4 vCPUs (AMD EPYC), summing to 34 s.", "Our DFT code, HSE06 single point with band energies (8 atoms, 75 k-points, bands at 3 k-points): 77 s on 16 vCPUs (AMD EPYC).", "Our DFT code, r²SCAN DFPT Γ-point phonons, permittivity and Born charges with their ground state (8 atoms, 75 k-points, further k-points of its own for the field's response): 46 s on 16 vCPUs (AMD EPYC).", "pydefect, finite-size charge corrections, 11 runs: 2 to 3 s each on 4 vCPUs, summing to 25 s.", "Its runs, timed or not, include those on the perfect crystal, and the semilocal search for the defect's structures."]}}